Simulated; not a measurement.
{"formula": "Zr5TaZn4", "space_group": "P4/mmm", "property": "orbital make-up of the electronic states", "method": {"name": "r²SCAN, with Löwdin's projections of the states", "program": "our DFT code", "known_error": "In our tests on 61 crystals, our DFT code and VASP agreed within 0.05 eV on a centre and 1 point on a share nine times in ten, but another choice of orbitals often changes a share by 10 to 60% of itself, and typically moves a centre by 0.1 eV, or by 0.3 for an early metal's d and 0.7 for a metal's p."}, "notes": ["Our DFT code projects the states on free atoms' orbitals, made orthogonal by Löwdin's method, and our own script averages over energy, so counts and shares are approximate.", "A shell's centre is the mean energy of the middle 80% of its filled states, over all its element's atoms, and its marks are the means around their 10% and 90% points. Its count includes its share of the bonds, so a formally empty shell has one too.", "In our tests against measurement (in arXiv:1505.05245 and arXiv:2007.11150), r²SCAN put the d states of Zn and Cd 1.6 to 3.2 eV too high.", "Energies are from the Fermi level, and states are counted down to −17 eV. A shell may have gaps between its marks, so its centre is a mean and needn't be a level. Weight in a distant band can pull a mark far out, and the centre too.", "Densities of states are of both spins, and are converged to about 5%, except beside narrow peaks and in dips. Those at the Fermi level are averaged over about 0.1 eV, so beside a steep edge they take in its tail.", "The rest of the states lies in shells that aren't named, such as most elements' outer s, or in no orbital, as between the atoms. Most metals' empty p shells aren't projected on, so their neighbours' counts and shares take in part of that weight.", "These states are calculated without spin–orbit coupling, which would split Ta 5d.", "The remaining notes are on the crystal's structure and ground state.", "The magnetic orders were compared without spin–orbit coupling, which is strong on Ta, and can change which is lowest."], "caution": "The crystal's structure or ground state is in some doubt; see the notes after the results.", "structure": {"cell": {"a": 3.331, "c": 17.027}, "sites": [["Zr", "1a", 0, 0, 0], ["Zr", "2g", 0, 0, 0.1956], ["Zr", "2g", 0, 0, 0.3931], ["Ta", "1d", 0.5, 0.5, 0.5], ["Zn", "2h", 0.5, 0.5, 0.0973], ["Zn", "2h", 0.5, 0.5, 0.2931]], "relaxed_in": "r²SCAN", "starting_structure": "a calculated one from the Alexandria database"}, "values": {"filled_shells": {"Zr 4d": {"electrons_per_atom": 3.4, "centre_eV": -1.63, "lower_mark_eV": -4.6, "upper_mark_eV": -0.3}, "Ta 5d": {"electrons_per_atom": 4.0, "centre_eV": -1.47, "lower_mark_eV": -3.0, "upper_mark_eV": -0.3}, "Zn 3d": {"electrons_per_atom": 9.9, "centre_eV": -7.21, "lower_mark_eV": -7.4, "upper_mark_eV": -7.0}}, "states_at_the_fermi_level_per_eV_per_atom": 0.57, "mean_states_per_eV_per_atom_in_ranges_from_the_fermi_level": {"−1.5 to 0 eV": 0.91, "−0.3 to 0 eV": 0.74, "0 to 0.3 eV": 0.54, "0 to 1.5 eV": 0.67}, "shares_at_the_fermi_level_percent": {"Zr 4d": 58, "Ta 5d": 20, "Zn 3d": 1, "the rest": 21}, "states_at_the_fermi_level_per_eV_per_atom_of_its_element": {"Zr 4d": 0.66, "Ta 5d": 1.15, "Zn 3d": 0.01}}, "ground_state": {"method": "r²SCAN", "program": "our DFT code", "energy_above_hull_meV_per_atom": 40, "magnetic_order": "antiferromagnetic"}, "notes_on_the_results": {"notes": ["Within 1.5 eV of the Fermi level the density of states, per eV and atom and averaged over about 0.1 eV, is highest (1.38) at −0.55 eV. It stays above half of that from −1.13 to −0.12 eV. Within 1.5 eV of the Fermi level it is lowest (0.49) at +0.35 eV.", "The remaining notes are on the crystal's structure and ground state.", "Only some starts reach its moments, and DFT often gives such a metal moments that the real one lacks, so this one's may not be real."]}, "run_times": {"this_property": ["Our DFT code, r²SCAN single point with density of states (40 atoms, 8×8×8 k-mesh, 14×14×14 k-mesh for the density of states, spin-polarised): 18 min on 16 vCPUs (AMD EPYC)."]}}